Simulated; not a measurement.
{"formula": "La6SiP4", "space_group": "Cmcm", "property": "plasma frequency and Fermi velocity", "method": {"name": "r²SCAN+rVV10", "program": "The DFT code and BoltzTraP2 26.3.1", "known_error": "In our tests on 28 metals, its plasma frequencies missed the measured ones by 13% in the median and were mostly too high, most of all in the magnets Fe and FeSn, at 1.7 and 2.6 times the measured."}, "notes": ["BoltzTraP2 interpolated the bands from 482 irreducible k-points. The sums over the Fermi surface are at 300 K, without spin–orbit coupling. The plasma frequency is Drude's, unscreened. All electrons are taken to have one mean free path λ, which isn't calculated. Correlations that make electrons heavier are left out.", "These are the figures of the magnetic order that is given, and can change much with that order."], "values": {"plasma_frequency_eV": 1.8, "rms_fermi_velocity_1e5_m_per_s": 3.37, "resistivity_times_mean_free_path_1e-16_ohm_m2": 56.3, "lowest_plasma_frequency_eV": 0.34, "highest_plasma_frequency_eV": 2.3, "resistivity_times_mean_free_path_along_best_axis_1e-16_ohm_m2": 33.2, "resistivity_times_mean_free_path_along_worst_axis_1e-16_ohm_m2": 980}, "structure": {"cell": {"a": 4.266, "b": 13.978, "c": 21.474}, "sites": [["La", "4a", 0, 0, 0], ["La", "4c", 0, 0.1813, 0.25], ["La", "8f", 0, 0.2751, 0.5828], ["La", "8f", 0, 0.4528, 0.1644], ["Si", "4c", 0, 0.8374, 0.25], ["P", "8f", 0, 0.0896, 0.1273], ["P", "8f", 0, 0.3623, 0.0431]], "relaxed_in": "r²SCAN+rVV10", "starting_structure": "a calculated one from the Alexandria database"}, "ground_state": {"method": "r²SCAN+rVV10", "program": "dft", "energy_above_hull_meV_per_atom": 2, "magnetic_order": "antiferromagnetic"}, "notes_on_the_results": {"notes": ["The plasma frequency is 2.30 eV along a, 2.08 along b and 0.34 along c, with a root mean square of 1.80. On their own k-mesh, these sums have 0.32 states per eV and atom at the Fermi level.", "The resistivity times λ is 33.2 × 10⁻¹⁶ Ω m² along a, 45.1 along b and 980 along c, with a harmonic mean of 56.3.", "The remaining notes are on the crystal's structure and ground state.", "Each spin is spread over several atoms or lies between them. The spin density's absolute value adds up to 0.86 μB per formula unit, and the moments within atomic spheres, without their signs, to 0.21. The state that counts as parallel spins has a net moment of 0.77 μB per formula unit. DFT often gives a metal weak moments that the real one lacks, so this one's may not be real."]}, "run_times": {"this_property": ["r²SCAN+rVV10 single point with band energies, 7 runs (22 atoms, 160 k-points, spin-polarised): from 3.6 min (bands at 88 k-points) to 34 min (bands at 320 k-points) on 16 vCPUs (Intel Xeon), summing to 87 min.", "BoltzTraP2, band interpolation and Boltzmann transport, 4 runs (22 atoms, 18 bands): from 4 s (48 irreducible k-points) to 6 s (482 irreducible k-points) on 16 vCPUs (AMD EPYC), summing to 19 s.", "Together these used 23 vCPU-hours."]}}